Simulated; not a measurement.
{"formula": "K2Mn3V2O8(OH)2", "space_group": "C2/m", "property": "magnetocrystalline anisotropy and orbital moments", "method": {"name": "r²SCAN with spin–orbit coupling, in the projected form, by second variation, without the spins' canting", "program": "dft", "known_error": "On insulators with first-row d³ or high-spin d⁵ ions in our tests, it missed the measured anisotropy by up to 0.35 meV per magnetic atom. On eight of those in the DFT code, second variation missed by up to 0.13 meV, which was half of that crystal's measured value, and gave the wrong sign for one with a tiny anisotropy. r²SCAN has no unique form for spins that can tilt. On 60 random magnets with small cells, in the DFT code but with older PAW data and coarser k-meshes, the spin–orbit part in its multicollinear form, which we trust less, differed from the projected form's by a median of 21%, and had the other sign for 6."}, "notes": ["The anisotropy is for 0 K, and includes the dipolar energy.", "The remaining notes are on the crystal's structure and ground state.", "In our tests on oxides of divalent Mn or Ni, the gap in r²SCAN with a U was mostly too narrow, by up to 1.8 eV.", "r²SCAN+U can choose the wrong magnetic order, or give one to a crystal that really has none."], "structure": {"cell": {"a": 15.178, "b": 6.135, "c": 5.374, "beta": 105.13}, "sites": [["K", "4i", 0.2362, 0, 0.2937], ["Mn", "2a", 0, 0, 0], ["Mn", "4h", 0, 0.2655, 0.5], ["V", "4i", 0.379, 0, 0.9076], ["O", "4i", 0.0728, 0, 0.7168], ["O", "4i", 0.2641, 0, 0.8178], ["O", "4i", 0.4147, 0, 0.2436], ["O", "8j", 0.0845, 0.2677, 0.2211], ["H", "4i", 0.1392, 0, 0.7531]], "relaxed_in": "r²SCAN+U (U = 1.7 eV on Mn and 1 eV on V)", "starting_structure": "a measured one from the Crystallography Open Database"}, "values": {"anisotropy_constant_MJ_per_m3": 0.039, "anisotropy_energy_meV_per_magnetic_atom": 0.02, "easy_axis": "[0.85 0.02 1]", "hard_axis": "[−0.06 0 1]", "direction_is_clear_of_the_known_error": false}, "ground_state": {"method": "r²SCAN+U", "program": "dft", "energy_above_hull_meV_per_atom": 0, "magnetic_order": "antiferromagnetic"}, "notes_on_the_results": {"notes": ["In the calculated order, spins are opposed in all of the Mn2–Mn2 pairs at 2.88 Å and in all of the Mn1–Mn2 pairs at 3.14 Å. An element's sites are numbered as they come in the structure. The real crystal's pattern can be another.", "Spin–orbit coupling is added to the collinear state by second variation. In r²SCAN the spin moments within atomic spheres are Mn1 ±4.11, Mn2 ±4.12 μB. This calculation leaves out the U, so its moments and gap differ from the ground state's. Without spin–orbit coupling, and on a rough k-mesh, the gap is about 1.8 eV.", "The easiest direction comes out as [0.85 0.02 1]. Spins along b cost 0.0197 meV per magnetic atom more, and along [−0.06 0 1], the hardest, 0.0574. The barrier between the first two is K = 0.0392 MJ/m³. K is less than semilocal functionals usually miss by in an insulator, so which direction is easier isn't settled. The order has less symmetry than the crystal, and this is for the domain whose spins are reversed by the shortest step along [1 −1 0] and kept by that along [110].", "In meV per magnetic atom, the energy along b less that along [0.85 0.02 1] is made of −0.022 from spin–orbit coupling in second variation and +0.041 from the dipolar fields between the atoms (without a sample's shape). Half the change in each element's spin–orbit energy is K +0.000, Mn −0.010, V −0.017, O +0.006, H +0.000. That splits what two elements cause together equally between them, and would add up to the first part if second order were exact.", "Orbital moments projected on orthogonalised (Löwdin) atomic orbitals are all under 0.002 μB.", "The dipolar part is summed over the spin density of the run without spin–orbit coupling. It leaves out each atom's field on itself, taking an atom to be all the points that lie nearest to it. With touching spheres as the atoms, it would be +0.044 meV per magnetic atom, in place of +0.041.", "In its projected form, r²SCAN sees the spin density only along the direction that is being tested, so a tilt of the spins away from that direction has no exchange field. Symmetry lets the spins cant when they lie along some of these directions. The projected form leaves out the energy of that canting, which can exceed the whole anisotropy, and reverse its sign. Second variation in the multicollinear form, which includes canting but can also give an ion a false anisotropy, above all one of spin ½, would make the whole energy along b less that along [0.85 0.02 1] +0.0181 meV per magnetic atom, in place of +0.0197.", "The finest k-mesh has 192 points, with a smearing of 0.05 eV. The directions are compared by their free energies at that smearing. The PAW data and the cutoff, of 594 eV, are the defaults of the DFT code."]}, "run_times": {"this_property": ["r²SCAN single point (38 atoms, 24 k-points, spin-polarised): 26 s on 8 vCPUs (Intel Xeon).", "NumPy and SciPy, dipolar sum over the spin density: 28 s on 8 vCPUs (Intel Xeon).", "r²SCAN single point with force-theorem magnetic anisotropy, continued from the converged state, 3 runs (38 atoms, 24 k-points, spin-polarised): from 90 s to 6.4 min (192-point k-mesh for the non-self-consistent bands) on 8 vCPUs (Intel Xeon), summing to 13 min.", "Together these used 1.9 vCPU-hours."]}}